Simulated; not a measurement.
{"formula": "CdInPSe", "space_group": "R3m", "property": "point defect", "of": {"defect": "Li on Cd's site"}, "method": {"name": "r²SCAN+rVV10 supercell at one k-point, searched from several starting structures in PBEsol, corrected for its size, and set against HSE06's band edges", "program": "VASP 6.6.1, with our DFT code for the band edges and the permittivity, and pydefect 0.10.1 for the correction", "known_error": "Twenty-four acceptors' levels were 0.26 eV from measured ones on average, and mostly too deep; formation energies were 0.5 eV off for Schottky and Frenkel pairs, nearly all in halides, and a like calculation of neutral oxygen vacancies was 0.8 eV off."}, "notes": ["Charges from +1 to −1 were calculated, in a supercell of 48 atoms whose images lie 11.2 Å apart. There, at one mean-value k-point, away from Γ, VASP relaxed ten defect structures with PBEsol, and then, with r²SCAN+rVV10, the best at each charge that the defect held. A relaxation stops, often at its first step in the second functional, once it is predicted to gain under 4 meV more in the first or 8 meV in the second, and that gain is counted. One that runs out of steps may have up to 50 meV left. The size correction (after Kumagai and Oba) uses a static permittivity of 11.3 to 11.4 by axis.", "Only the nearest neighbours are listed, so longer bonds may be left out."], "caution": "The crystal's structure or ground state is in some doubt; see the notes after the results.", "values": {"host_band_gap_eV": 1.36, "stable_charges": [0, -1], "transition_levels": [{"charges": "0/-1", "above_valence_band_eV": 0.05, "below_conduction_band_eV": 1.31, "kind": "shallow acceptor"}], "formation_energy_with_fermi_level_at_valence_band_top_eV": {"+1": 2.16, "0": 1.41, "-1": 1.46}, "formation_energy_with_fermi_level_in_mid_gap_eV": 0.78, "growth_for_these_energies": {"favours_the_defect": "most", "chemical_potentials_from_elements_at_0_K_eV": {"Li": -1.7, "Cd": -0.59}, "in_equilibrium_with": ["the phases into which the crystal would decompose, in its place", "solid CdSe from the Materials Project", "solid InP from the Materials Project", "solid CdP₄ from the Materials Project", "solid Li₂Se from the Materials Project", "solid LiInSe₂ from the Materials Project"]}}, "structure": {"cell": {"a": 4.211, "c": 20.953}, "sites": [["Cd", "3a", 0, 0, 0], ["In", "3a", 0, 0, 0.4903], ["P", "3a", 0, 0, 0.1207], ["Se", "3a", 0, 0, 0.6165]], "relaxed_in": "r²SCAN+rVV10", "starting_structure": "a calculated one, made by putting other elements into a structure from the Materials Project or the Crystallography Open Database and relaxing it with the learned potential PET-OMat"}, "ground_state": {"method": "r²SCAN+rVV10", "program": "our DFT code", "energy_above_hull_meV_per_atom": 18, "magnetic_order": "none"}, "notes_on_the_results": {"notes": ["Aligned by the mean electrostatic potential, HSE06's valence-band top lies 0.24 eV below r²SCAN+rVV10's, and its conduction-band bottom 0.17 eV above r²SCAN+rVV10's, whose gap is 0.96 eV with the supercell's settings. Unless it is said below, a deep level stays put while those edges move, so its depth changes by that edge's shift.", "The level (0/−1) is shallow: no deeper state of its hole was found by a search that began in PBEsol, and a hydrogen-like model with a calculated band mass of 0.44 free-electron masses binds it by roughly 0.046 eV. No positive state was found to be stable in the gap (though the crossing (+1/−1) lies only 0.35 eV inside the valence band).", "At a charge of −1, it has 1 P at 2.48 Å and 3 Se at 2.50 Å, where Cd had 1 P at 2.53 Å and 3 Se at 2.65 Å.", "At a charge of +1 it or the atoms near it can rearrange, but the best such structure that was found misses being stable by 0.75 eV where it comes nearest: it has 1 P at 2.39 Å and 3 Se at 2.39 to 2.56 Å, where Cd had 1 P at 2.53 Å and 3 Se at 2.65 Å, and lies 0.5 Å off the site, and 2 Se atoms have moved 0.8 to 1.0 Å off their sites, and two Se have formed a bond of 2.43 Å.", "These energies put the crystal 18 meV per atom above its competing phases of other formulas, which is within the functional's error, so it is taken as level with them, which narrows the chemical potentials' range or fixes them.", "The remaining notes are on the crystal's structure and ground state.", "At its size, the gap in r²SCAN+rVV10 is typically 20 to 40% too narrow, by our tests, and can be under half the real one."]}, "run_times": {"this_property": ["Our DFT code, r²SCAN single point, 2 runs (4 atoms): 6 s (108 k-points) and 8 s (392 k-points) on 4 vCPUs (AMD EPYC).", "Our DFT code, r²SCAN single point with band energies, 5 runs (4 atoms): from 7 s (242 k-points, bands at 12 k-points) to 17 s (242 k-points, bands at 150 k-points) on 4 vCPUs (AMD EPYC), summing to 50 s.", "Our DFT code, HSE06 single point with band energies (4 atoms, 196 k-points, bands at 1 k-point): 36 s on 16 vCPUs (AMD EPYC).", "Our DFT code, r²SCAN DFPT Γ-point phonons, permittivity and Born charges with their ground state (4 atoms, 242 k-points, 1,323-point k-mesh for the density and further k-points of its own for the field's response): 41 s on 16 vCPUs (AMD EPYC).", "pydefect, finite-size charge corrections, 9 runs: 2 to 3 s each on 4 vCPUs (AMD EPYC), summing to 24 s.", "Its runs, timed or not, include those on the perfect crystal, and any on an element, but not those behind its hull of competing phases."]}}